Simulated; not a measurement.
{"material": "amorphous Si₅₃C₄₇ at 2.259 g/cm³", "nominal_atomic_percent": {"C": 47.0, "Si": 53.0}, "how_its_cells_were_made": "Learned potentials (NEPs) cooled 6 melts of about 100 atoms (starting temperature 3200 to 3600 K) at 29 to 500 K/ps, at the stated density. Of several coolings of each, the amorphous one of lowest energy was annealed by the learned potential PET-MAD. The amorphous ones were 6 from the NEP fitted to PBEsol. VASP, in r²SCAN+rVV10 without spin, then relaxed each glass's atoms at 0 K. Springs hindered gas molecules from forming while it was hot. The density is an input. So fast a quench leaves far more dangling bonds than a real film has, and the composition may really crystallise or unmix.", "cell": "Number 1 of 5. One cell's values scatter about the glass's.", "atoms_in_the_cell": {"C": 47, "Si": 53}, "structure": {"method": "A learned potential's quench, last relaxed in r²SCAN+rVV10 by our DFT code.", "cubic_cell_side_angstrom": 11.47, "positions_angstrom": {"C": [[8.12, 5.24, 10.12], [5.42, 4.45, 8.48], [6.62, 1.52, 0.36], [4.65, 5.72, 2.75], [4.68, 9.51, 6.92], [7.02, 7.6, 1.7], [9.6, 8.13, 3.57], [1.72, 10.37, 0.81], [7.03, 8.6, 5.2], [9.13, 2.86, 4.94], [5.88, 11.3, 2.81], [9.15, 11.43, 3.64], [0.67, 10.04, 3.71], [10.12, 9.03, 6.08], [7.86, 2.3, 5.34], [2.12, 4.01, 3.65], [7.61, 10.13, 7.95], [4.72, 2.88, 2.64], [4.1, 8.77, 3.95], [2.17, 3.79, 0.92], [5.59, 10.63, 9.98], [2.44, 9.75, 11.26], [0.64, 6.44, 2.31], [0.25, 8.96, 9.16], [2.13, 1.3, 3.0], [7.33, 2.51, 0.02], [11.18, 5.72, 5.3], [2.76, 10.95, 8.95], [2.23, 6.86, 4.9], [5.96, 11.37, 4.49], [5.12, 6.25, 5.98], [4.25, 8.22, 0.9], [1.52, 7.78, 2.23], [10.88, 2.74, 2.3], [8.49, 6.04, 5.72], [8.57, 8.29, 10.37], [6.59, 7.21, 8.08], [1.49, 6.63, 10.95], [5.99, 9.14, 10.24], [3.75, 1.03, 0.35], [10.71, 8.59, 0.79], [6.58, 2.72, 5.86], [5.26, 6.1, 10.83], [7.36, 4.61, 1.67], [3.66, 1.94, 5.73], [3.41, 7.81, 9.05], [8.01, 10.43, 0.62]], "Si": [[9.56, 4.65, 5.38], [0.57, 9.39, 1.87], [7.33, 8.62, 9.02], [3.39, 4.32, 2.29], [4.42, 9.74, 2.32], [1.46, 0.85, 8.87], [4.77, 7.68, 7.56], [5.38, 9.61, 5.15], [5.34, 6.73, 1.27], [8.64, 0.04, 8.78], [4.67, 7.86, 10.5], [8.24, 6.21, 1.58], [10.34, 9.76, 4.25], [9.84, 7.21, 5.23], [10.32, 7.22, 2.1], [0.93, 5.27, 0.72], [10.44, 3.79, 0.94], [6.5, 5.69, 9.32], [11.38, 7.65, 10.61], [3.83, 11.06, 10.52], [5.55, 4.27, 6.68], [8.23, 4.09, 0.07], [4.13, 6.77, 4.42], [5.2, 1.32, 1.65], [7.85, 0.3, 5.01], [3.28, 2.49, 4.04], [7.24, 8.77, 0.19], [7.75, 10.72, 2.47], [7.73, 8.54, 3.36], [2.21, 0.88, 6.26], [5.78, 10.82, 7.89], [2.39, 6.2, 9.24], [0.25, 8.77, 7.22], [6.94, 6.91, 6.17], [5.92, 4.29, 2.66], [2.47, 7.88, 0.65], [0.9, 0.48, 4.21], [2.96, 2.69, 10.99], [9.23, 6.59, 10.57], [7.18, 0.01, 10.74], [2.14, 8.5, 3.91], [1.25, 2.87, 2.38], [2.13, 9.25, 9.42], [5.36, 1.26, 5.86], [1.11, 6.6, 6.51], [10.9, 10.74, 9.51], [8.28, 9.77, 6.26], [2.75, 0.13, 1.7], [9.56, 9.68, 11.26], [4.19, 4.65, 9.82], [1.13, 5.6, 4.02], [10.19, 1.67, 3.76], [2.93, 10.32, 7.16]]}}, "density": {"method": "It's an input.", "g_per_cm3": 2.26}, "pressure": {"method": "The static pressure at that density, in r²SCAN+rVV10 by our DFT code.", "known_error": "It was within 1.5 GPa of VASP's in 19 films. It depends on the quench, and isn't a prediction of a deposited film's stress.", "caution": "Some of these results are doubtful; see the notes after them.", "gpa": -10.1, "notes_on_the_results": {"caution": ["At this density the quenched network is strongly stretched, so the values below aren't those of a film that is free of stress."]}}, "thermal_conductivity": {"method": "Calculated by the harmonic theory of Allen and Feldman, in r²SCAN+rVV10 without spin, by our plane-wave PAW DFT code. That relaxed the cell's atoms again at its volume, to 0.003 eV/Å, and found its force constants by perturbation theory, at 500 eV and the k-point (¼, ¼, ¼). They were interpolated to 4×4×4 wavevectors. The long-ranged forces of the Born charges are left out in this cell, where the filled and empty levels at that k-point, which may be a defect's, lie within 0.5 eV, and the levels there are smeared by 0.05 eV. A mode's diffusivity sums its couplings to the others by the heat flux, and we gave that sum's delta function a Gaussian's standard deviation of 1.5 meV, which is four spacings of the lower half of the modes. The modes have Bose–Einstein statistics, and the structure is frozen at every temperature. Anharmonicity, the long free paths of sound waves, any electrons' heat and a film's interfaces are left out.", "known_error": "It failed its check, and can read far too low. For 17 films of silicon nitride, silicon and carbon at room temperature, it gave a median 0.7 of the measured value, and 0.4 to 1.0 for eight in ten. It told them apart no better than one constant does. Hydrogenated silicon came out at a third of the measured value, and a bulk diamond-like carbon at under a tenth. Three carbon films read 0.8 to 1.5 at room temperature, and 0.4 to 0.9 at 100 K.", "cautions": ["Some of these results are doubtful; see the notes after them."], "at_300_k_w_per_m_k": 0.886, "along_x_y_and_z_at_300_k_w_per_m_k": [1.02, 0.858, 0.779], "by_temperature_w_per_m_k": {"100 K": 0.408, "150 K": 0.61, "200 K": 0.742, "250 K": 0.828, "300 K": 0.886, "400 K": 0.954, "500 K": 0.99, "600 K": 1.01}, "notes_on_the_results": {"cautions": ["In this cell, halving or doubling the Gaussian changes the value at 100 K by 17%."]}}, "notes_on_the_results": {"remarks": ["At this density 1 of the 6 melts ended with a large hole, or with no network that runs through the cell in all three directions, and is left out.", "The cells that count have small voids, as 4% of their volume lies over 2.5 Å from any atom."]}, "run_times": ["r²SCAN+rVV10 relaxation, perturbation theory and Allen–Feldman sums in our DFT code (100 atoms): 577 s on 16 vCPUs (AMD EPYC)."]}